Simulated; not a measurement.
{"formula": "Ba5As2OS", "space_group": "Cmc2_1", "property": "electric field gradients and quadrupole couplings", "method": {"name": "r²SCAN+rVV10", "program": "dft", "known_error": "In our tests on 74 crystals, 83 quadrupole couplings of various elements lay typically 10% from the measured ones, and within 25% four times in five, though small ones can be far off."}, "notes": ["The gradients are for atoms at rest. Vzz is the tensor's principal value of largest size. A coupling is the size of eQVzz/h, for the isotope's tabulated quadrupole moment Q (Stone, IAEA, INDC(NDS)-0833, 2021). A site's number counts its element's sites in the structure's order."], "caution": "Some of these results are doubtful; see the notes after them.", "structure": {"cell": {"a": 4.682, "b": 18.909, "c": 13.19}, "sites": [["Ba", "4a", 0, 0.0054, 0], ["Ba", "4a", 0, 0.137, 0.2252], ["Ba", "4a", 0, 0.1733, 0.5848], ["Ba", "4a", 0, 0.2099, 0.8987], ["Ba", "4a", 0, 0.4635, 0.2482], ["As", "4a", 0, 0.3705, 0.5385], ["As", "4a", 0, 0.3875, 0.9123], ["O", "4a", 0, 0.0427, 0.6739], ["S", "4a", 0, 0.2978, 0.2365]], "relaxed_in": "r²SCAN+rVV10", "starting_structure": "a calculated one from the Alexandria database"}, "values": {"sites": {"Ba1": {"Vzz_1e21_V_per_m2": 10.0, "asymmetry": 0.37, "isotope": "137Ba", "quadrupole_coupling_size_MHz": 57.2, "highest_NQR_line_MHz": 29.2}, "Ba2": {"Vzz_1e21_V_per_m2": 9.75, "asymmetry": 0.34, "isotope": "137Ba", "quadrupole_coupling_size_MHz": 55.6, "highest_NQR_line_MHz": 28.3}, "Ba3": {"Vzz_1e21_V_per_m2": 4.37, "asymmetry": 0.84, "isotope": "137Ba", "quadrupole_coupling_size_MHz": 24.9, "highest_NQR_line_MHz": 13.9}, "Ba4": {"Vzz_1e21_V_per_m2": 14.1, "asymmetry": 0.06, "isotope": "137Ba", "quadrupole_coupling_size_MHz": 80.4, "highest_NQR_line_MHz": 40.2}, "Ba5": {"Vzz_1e21_V_per_m2": 14.5, "asymmetry": 0.92, "isotope": "137Ba", "quadrupole_coupling_size_MHz": 82.8, "highest_NQR_line_MHz": 46.9}, "As1": {"Vzz_1e21_V_per_m2": -6.64, "asymmetry": 0.41, "Vzz_axis": "along a", "isotope": "75As", "quadrupole_coupling_size_MHz": 50.0, "highest_NQR_line_MHz": 25.7}, "As2": {"Vzz_1e21_V_per_m2": -1.92, "asymmetry": 0.99, "isotope": "75As", "quadrupole_coupling_size_MHz": 14.5, "highest_NQR_line_MHz": 8.32}, "O": {"Vzz_1e21_V_per_m2": 1.88, "asymmetry": 0.44, "isotope": "17O", "quadrupole_coupling_size_MHz": 1.16, "highest_NQR_line_MHz": 0.337}, "S": {"Vzz_1e21_V_per_m2": 0.52, "asymmetry": 0.82, "isotope": "33S", "quadrupole_coupling_size_MHz": 0.869, "highest_NQR_line_MHz": 0.481}}}, "ground_state": {"method": "r²SCAN+rVV10", "program": "dft", "energy_above_hull_meV_per_atom": 36, "magnetic_order": "none"}, "notes_on_the_results": {"notes": ["By Löwdin's projections, As1's p orbital along the axis of Vzz holds 1.37 electrons, and the two across it 1.33 each on average; As2's p orbital along the axis of Vzz holds 1.36 electrons, and the two across it 1.35 each on average. These counts move charge from anions to cations, so they compare only between sites with like neighbours, and to about 0.03 electron. In our tests an imbalance of under 0.2 electron followed the gradient poorly.", "Where the asymmetry is near 1, Vzz's sign and axis say little.", "The remaining notes are on the crystal's structure and ground state.", "At its size, the gap in r²SCAN+rVV10 is typically 20 to 40% too narrow, by our tests, and can be under half the real one."]}, "run_times": {"this_property": ["r²SCAN+rVV10 single point with electric field gradients (18 atoms, 80 k-points): 21 s on 16 vCPUs (AMD EPYC).", "r²SCAN+rVV10 single point (18 atoms, 80 k-points): 28 s on 16 vCPUs (AMD EPYC).", "Together these used 13 vCPU-minutes."]}}